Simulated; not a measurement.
{"formula": "Sc6Co5Pt", "space_group": "Cmmm", "property": "relaxed structure and formation energy", "method": {"name": "r²SCAN", "program": "dft", "known_error": "On magnetic metals in our tests, it missed measured formation enthalpies by 0.08 eV per atom and volumes by 2% on average. Its competing phases and elements may have used any of our builds. Put on one zero, their energies agreed within 0.13 meV per atom in nine of ten, but about one magnetic run in fifty ended in another state."}, "notes": ["A learned potential took the relaxation's first steps, and DFT finished it. No distortion of lower symmetry was looked for, except any that an order of spins or orbitals brings, so the crystal may be unstable against one.", "The values with spin–orbit coupling rest on a further run, with no atom moved and the spins started along c. All the others leave it out.", "The hull is built from a list of measured and predicted phases of these elements, in the same method. Most of those were relaxed by a learned potential and then loosely by DFT, which in a few left the potential's cell as it was.", "In our tests the cohesive energies of 22 transition metals missed by 0.4 eV per atom on average, and a compound carries its elements' errors in proportion.", "The states at the Fermi level are averaged over about 0.1 eV.", "A label such as Sc1 counts that element's sites, in the structure's order.", "The formation energy is relative to hcp Sc (ferromagnetic in r²SCAN, unlike the real metal; the moments lower that metal by about 40 meV per Sc atom), ferromagnetic fcc Co (lower in r²SCAN than its usual form) and fcc Pt.", "Our list of phases has no other structure of this formula, so none was compared.", "r²SCAN puts the magnetic metals Cr, Fe and Co too low in energy beside many of their compounds, so one that has been made can seem unstable, most of all where that element is among its competing phases. In our tests, the formation energies of CoSb, Co₂P, Zr₂Co, HfCo₂, FeGe, FeSi and Cr₃Si lay about 0.1 to 0.2 eV per atom above measured ones, but those of Pt's alloys with Cr or Fe (CrPt₃, FePt, FePt₃ and Fe₃Pt) lay about as far below.", "r²SCAN can give a metal moments that are too large, or that the real one lacks, and can choose the wrong order."], "structure": {"cell": {"a": 4.487, "b": 13.446, "c": 6.342}, "sites": [["Sc", "4k", 0, 0, 0.2425], ["Sc", "8n", 0, 0.3301, 0.2468], ["Co", "2b", 0.5, 0, 0], ["Co", "4i", 0, 0.1655, 0], ["Co", "4j", 0, 0.1667, 0.5], ["Pt", "2c", 0.5, 0, 0.5]], "relaxed_in": "r²SCAN", "before_relaxation": {"source": "a calculated one from the Alexandria database", "space_group": "Cmmm", "cell": {"a": 4.457, "b": 13.353, "c": 6.347}, "sites": [["Sc", "4k", 0, 0, 0.2416], ["Sc", "8n", 0, 0.3299, 0.2464], ["Co", "2b", 0.5, 0, 0], ["Co", "4i", 0, 0.1656, 0], ["Co", "4j", 0, 0.1669, 0.5], ["Pt", "2c", 0.5, 0, 0.5]]}}, "values": {"formation_energy_eV_per_atom": -0.493, "energy_above_hull_meV_per_atom": 0, "cohesive_energy_eV_per_atom": 4.95, "band_gap_eV": 0.0, "states_at_fermi_level_per_eV_per_atom": 0.35, "unenhanced_sommerfeld_coefficient_mJ_per_K2_per_mol_of_atoms": 0.83, "density_g_per_cm3": 6.59, "volume_Å3_per_atom": 15.94, "magnetic_order": "ferromagnetic", "kind_of_order_is_decided_in_this_method": true, "net_moment_μB_per_formula_unit": 1.69, "formation_energy_with_spin_orbit_eV_per_atom": -0.491, "band_gap_with_spin_orbit_eV": 0.0, "states_at_fermi_level_with_spin_orbit_per_eV_per_atom": 0.35, "dimensions_of_bonding": 3, "is_polar": false, "nearest_neighbours_Å": {"Sc–Co": 2.71, "Sc–Pt": 2.77}, "neighbours": {"Sc1": "6 Co (2 at 2.71, 2 at 2.72 and 2 at 2.77 Å), 2 Pt at 2.77 Å and 6 Sc (1 at 3.08, 4 at 3.20 and 1 at 3.27 Å)", "Sc2": "7 Co at 2.71 to 2.77 Å, 1 Pt at 2.79 Å and 6 Sc at 3.11 to 3.21 Å", "Co1": "8 Sc (4 at 2.72 and 4 at 2.77 Å), 4 Co at 3.16 Å and 2 Pt at 3.17 Å", "Co2": "8 Sc (4 at 2.71 and 4 at 2.74 Å) and 6 Co (2 at 3.16, 2 at 3.17 and 2 at 3.19 Å)", "Co3": "8 Sc (2 at 2.72, 4 at 2.76 and 2 at 2.77 Å), 4 Co at 3.17 Å and 2 Pt at 3.17 Å", "Pt": "8 Sc (4 at 2.77 and 4 at 2.79 Å) and 6 Co at 3.17 Å"}, "lowest_mixture_of_other_formulas": [{"formula": "Sc4Co3Pt", "space_group": "R-3m", "share_of_atoms": 0.667, "formation_energy_eV_per_atom": -0.591, "structure_is_by_analogy": true}, {"formula": "ScCo", "space_group": "Pm-3m", "share_of_atoms": 0.333, "formation_energy_eV_per_atom": -0.295, "structure_is_from": "the Materials Project"}], "energy_above_that_mixture_meV_per_atom": 0}, "notes_on_the_results": {"notes": ["The relaxed crystal is itself among the listed phases, one from Alexandria."]}, "run_times": {"relaxation_and_ground_state": ["The learned potential PET-OMat, first guess at the structure, which DFT may not use (12 atoms): 7 s on 4 vCPUs (Intel Xeon).", "r²SCAN single point, 2 runs (12 atoms, spin-polarised): 33 s (48 k-points) and 75 s (216 k-points, light settings) on 4 vCPUs (AMD EPYC).", "r²SCAN single point (24 atoms, 108 k-points, spin-polarised, light settings): 4.3 min on 16 vCPUs (AMD EPYC).", "r²SCAN relaxation, 5 runs (spin-polarised): from 17 s (12 atoms, 192 k-points, 4 steps) to 41 s (24 atoms, 96 k-points, 5 steps) on 16 vCPUs (AMD EPYC), summing to 2.2 min.", "r²SCAN single point, 7 runs (12 atoms, 216 k-points, light settings): from 16 s to 3.0 min (spin-polarised) on 4 vCPUs (AMD EPYC), summing to 6.9 min.", "r²SCAN single point, 26 runs (spin-polarised): from 9 s (12 atoms, 240 k-points, light settings) to 67 s (24 atoms, 150 k-points, light settings) on 16 vCPUs, summing to 13 min.", "r²SCAN single point with band energies (12 atoms, 480 k-points, bands at 214 k-points, spin-polarised): 40 s on 16 vCPUs (Intel Xeon).", "r²SCAN single point with density of states (12 atoms, 135 k-points, 1,080-point k-mesh for the density of states, spin-polarised): 19 s on 16 vCPUs (AMD EPYC).", "r²SCAN+SOC single point with density of states (12 atoms, 135 k-points, 1,080-point k-mesh for the density of states): 71 s on 16 vCPUs (AMD EPYC).", "Together these used 6.4 vCPU-hours."]}}